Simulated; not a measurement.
{"formula": "Rb4Zr3Te16", "space_group": "C2/c", "property": "effective masses", "method": {"name": "r²SCAN+rVV10 without spin–orbit coupling or phonons, as the bare bands' conductivity masses, averaged over each edge's carriers at 300 K", "program": "The DFT code and BoltzTraP2 26.3.1", "known_error": "In our tests against HSE06 with spin–orbit coupling, r²SCAN's mean masses were 8% off for the electrons of 12 semiconductors and 13% off for the holes of nine, which were mostly too light."}, "notes": ["A carrier's mass is the harmonic mean over directions.", "The distance to the next band is the least at one k-point, among the states within 0.1 eV of the edge.", "Spin–orbit coupling on its heavy atoms can change the masses markedly.", "Coordinates of k are in the reciprocal axes of the conventional cell.", "The remaining notes are on the crystal's structure and ground state.", "Without spin–orbit coupling, a narrow gap in r²SCAN+rVV10 of a compound of Sb, Te, Hg or Tl can be too wide as well as too narrow."], "structure": {"cell": {"a": 12.037, "b": 18.659, "c": 15.084, "beta": 102.82}, "sites": [["Rb", "8f", 0.0985, 0.1494, 0.4291], ["Rb", "8f", 0.1067, 0.3619, 0.8689], ["Zr", "4e", 0, 0.393, 0.25], ["Zr", "8f", 0.1793, 0.1114, 0.7717], ["Te", "8f", 0.0155, 0.061, 0.8782], ["Te", "8f", 0.0518, 0.3541, 0.4452], ["Te", "8f", 0.1195, 0.4673, 0.124], ["Te", "8f", 0.1454, 0.2404, 0.6607], ["Te", "8f", 0.1478, 0.2711, 0.2141], ["Te", "8f", 0.1513, 0.1785, 0.9442], ["Te", "8f", 0.1886, 0.0472, 0.2422], ["Te", "8f", 0.2022, 0.4538, 0.3741]], "relaxed_in": "r²SCAN+rVV10", "starting_structure": "a measured one from the Crystallography Open Database"}, "values": {"electron_mass_mₑ": 1.3, "electron_masses_by_direction_mₑ": {"at 23° from [101]": 0.63, "along b": 2.5, "at 10° from [10−1]": 2.6}, "electron_density_of_states_mass_mₑ": 1.9, "effective_density_of_conduction_states_at_300_K_per_cm3": 6.8e+19, "conduction_bottom_at": "near k = (0.46, 0, 0.22)", "distance_to_the_next_conduction_band_eV": 0.01, "hole_mass_mₑ": 1.6, "hole_masses_by_direction_mₑ": {"at 7° from a": 0.75, "at 7° from the normal to the ab plane": 2.4, "along b": 9.8}, "hole_density_of_states_mass_mₑ": 3.3, "effective_density_of_valence_states_at_300_K_per_cm3": 1.5e+20, "valence_top_at": "Γ", "distance_to_the_next_valence_band_eV": 0.0}, "ground_state": {"method": "r²SCAN+rVV10", "program": "dft", "energy_above_hull_meV_per_atom": 0, "magnetic_order": "none"}, "notes_on_the_results": {"notes": ["The valence band comes within 0.02 eV of its top at a point near k = (0.46, 0, 0.22) too."]}, "run_times": {"this_property": ["r²SCAN+rVV10 single point with band energies, 7 runs (46 atoms, 8 k-points): from 9 s (bands at 1 k-point) to 22 min (bands at 320 k-points) on 16 vCPUs, summing to 53 min.", "BoltzTraP2, band interpolation and Boltzmann transport (46 atoms, 15 bands, 601 irreducible k-points): 9 s on 4 vCPUs (AMD EPYC).", "Together these used 14 vCPU-hours."]}}